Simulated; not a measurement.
{"material": "amorphous Zr₇₄B₁₇Si₉", "nominal_atomic_percent": {"B": 17.0, "Si": 9.0, "Zr": 74.0}, "how_its_cells_were_made": "The learned potential PET-MAD-S 1.6 cooled 6 melts of about 100 atoms (starting temperature 3800 to 4200 K) at 110 to 120 K/ps, with its pressure corrected to DFT's, to 45% of their starting temperature, and then to 300 K in a few ps. VASP, in r²SCAN at one k-point, without spin, then relaxed each glass's atoms and volume at 0 K. So fast a quench leaves more disorder than a real glass has, and the composition may really crystallise or unmix.", "cell": "Number 2 of 6. One cell's values scatter about the glass's.", "atoms_in_the_cell": {"B": 18, "Si": 9, "Zr": 76}, "structure": {"method": "A learned potential's quench, relaxed in r²SCAN by VASP.", "cubic_cell_side_angstrom": 12.6, "positions_angstrom": {"B": [[1.41, 5.83, 9.35], [4.64, 7.78, 12.36], [3.55, 6.81, 11.31], [8.77, 6.26, 5.38], [1.88, 6.43, 1.79], [2.07, 6.9, 5.84], [2.27, 7.15, 10.23], [2.98, 10.26, 11.29], [1.46, 4.03, 9.64], [3.3, 3.66, 5.52], [6.34, 11.32, 11.33], [8.54, 7.81, 4.66], [5.29, 6.51, 11.29], [3.9, 3.27, 7.09], [7.17, 2.34, 0.34], [3.28, 3.01, 3.93], [8.83, 4.95, 9.11], [0.68, 6.0, 5.24]], "Si": [[8.35, 0.29, 8.25], [10.84, 2.03, 5.44], [7.89, 11.38, 3.77], [1.26, 12.29, 7.62], [4.81, 2.11, 10.38], [11.41, 10.53, 5.13], [8.27, 8.99, 8.63], [6.18, 10.54, 5.65], [9.94, 8.61, 10.21]], "Zr": [[11.6, 4.69, 9.41], [11.08, 4.89, 0.26], [4.7, 10.23, 0.37], [9.51, 8.74, 0.26], [12.32, 5.45, 3.06], [2.9, 2.49, 12.2], [5.57, 2.99, 4.91], [3.08, 1.33, 5.94], [3.82, 4.91, 9.66], [6.8, 6.94, 0.8], [1.66, 3.73, 1.81], [2.98, 5.48, 3.99], [2.91, 1.03, 2.6], [6.87, 7.93, 6.53], [4.71, 5.59, 6.62], [3.97, 5.55, 0.66], [0.13, 7.08, 7.41], [11.36, 9.7, 8.13], [4.2, 7.89, 2.34], [2.86, 10.65, 3.4], [2.22, 8.38, 12.57], [1.32, 9.83, 6.11], [5.73, 1.9, 7.95], [1.33, 7.98, 3.69], [8.93, 3.52, 11.05], [9.44, 6.43, 2.78], [7.45, 4.77, 6.86], [9.46, 1.52, 0.41], [3.83, 11.14, 7.01], [5.3, 12.05, 3.5], [5.03, 3.22, 1.96], [7.02, 8.92, 11.17], [12.32, 7.44, 10.46], [0.07, 10.59, 2.56], [0.14, 0.96, 1.67], [12.56, 2.61, 11.48], [2.54, 1.9, 8.99], [5.33, 0.66, 0.36], [10.85, 12.43, 7.11], [10.98, 7.72, 5.11], [9.33, 2.85, 7.75], [11.16, 4.79, 5.99], [10.84, 2.92, 2.68], [6.54, 6.05, 3.98], [3.01, 7.58, 7.85], [1.35, 5.4, 11.84], [0.48, 0.17, 4.88], [4.41, 8.67, 10.06], [9.07, 6.28, 11.18], [10.24, 12.57, 3.63], [6.81, 9.01, 3.34], [12.17, 9.97, 11.44], [7.52, 1.33, 2.69], [4.22, 12.05, 10.2], [1.7, 9.95, 9.35], [8.88, 10.17, 6.14], [7.46, 0.61, 5.74], [0.07, 12.5, 10.13], [8.08, 4.2, 1.51], [12.48, 2.19, 7.68], [0.89, 3.15, 4.56], [1.8, 4.61, 7.16], [4.13, 8.49, 5.15], [12.14, 7.65, 1.13], [1.95, 11.9, 12.52], [7.66, 11.17, 0.93], [6.06, 4.04, 11.67], [10.32, 1.3, 9.94], [6.73, 6.34, 9.3], [9.14, 11.14, 10.31], [6.5, 10.96, 8.46], [9.7, 6.83, 7.9], [8.65, 3.67, 4.48], [9.81, 9.47, 3.08], [7.26, 0.93, 10.73], [10.8, 11.66, 0.46]]}}, "density": {"method": "The volume that VASP's r²SCAN gave after the learned potential's quench.", "known_error": "Against 31 measured amorphous metals it was 3% high on average, and its root-mean-square error in a change was 9%.", "g_per_cm3": 6.13}, "resistivity": {"method": "Calculated by the Kubo–Greenwood formula, in r²SCAN without spin, by our plane-wave PAW DFT code, at 500 eV on a shifted 3×3×3 mesh. The formula's delta function is broadened to a half-width of 0.1 eV at 1/e of its height. The conductivity is averaged over the axes. The structure is VASP's relaxed one, with no thermal motion, so the temperature enters only by the Fermi function. Spin–orbit coupling, localisation beyond the cell, and a real sample's impurities, voids and surfaces are left out.", "known_error": "It narrowly missed our bar on 93 measured amorphous metals with under 40% of Mn, Fe and Co. It was about 10% low on average, and the root-mean-square error of the logarithm was 26% (32% among films), against 53% for one constant. By a split made afterwards, the 71 that are based on transition metals give 21% against 28%, with 83% of clearly different pairs in the right order, where our bar is 85%. All ten that measure over 300 µΩ cm came out at 0.4 to 0.7 of that. Only one of the 93 held nitrogen, and none was a boride or phosphide of an early transition metal.", "at_300_k_microohm_cm": 181.0, "at_other_broadenings_microohm_cm": {"0.05 eV": 194.0, "0.2 eV": 179.0, "0.4 eV": 176.0}, "notes_on_the_results": {"cautions": ["Among the checked alloys that were calculated at 100 to 200 µΩ cm, one constant did as well as this method (22%), so a small difference from another such alloy may not be real."]}}, "density_of_states": {"method": "Our sums over the same levels, in r²SCAN without spin, by our plane-wave PAW DFT code, each broadened by exp(−x²/s²) with s = 0.15 eV, and counting both spins.", "known_error": "It wasn't checked against measurements. A measured Sommerfeld coefficient is larger than the bare one, by the electrons' coupling to vibrations and spins.", "at_the_fermi_level_per_ev_and_atom": 0.85}, "run_times": ["r²SCAN ground state and Kubo–Greenwood sums in our DFT code (103 atoms): 291 s on 16 vCPUs (AMD EPYC)."]}